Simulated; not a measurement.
{"formula": "La6Pd2Sn", "space_group": "Immm", "property": "orbital make-up of the electronic states", "method": {"name": "r²SCAN, with Löwdin's projections of the states", "program": "our DFT code", "known_error": "In our tests on 61 crystals, our DFT code and VASP agreed within 0.05 eV on a centre and 1 point on a share nine times in ten, but another choice of orbitals often changes a share by 10 to 60% of itself, and typically moves a centre by 0.1 eV, or by 0.3 for an early metal's d and 0.7 for a metal's p."}, "notes": ["Our DFT code projects the states on free atoms' orbitals, made orthogonal by Löwdin's method, and our own script averages over energy, so counts and shares are approximate.", "A shell's centre is the mean energy of the middle 80% of its filled states, over all its element's atoms, and its marks are the means around their 10% and 90% points. Its count includes its share of the bonds, so a formally empty shell has one too.", "Energies are from the Fermi level, and states are counted down to −12 eV, or −17 for La 5d, Sn 5s and Sn 5p. A shell may have gaps between its marks, so its centre is a mean and needn't be a level. Weight in a distant band can pull a mark far out, and the centre too.", "Densities of states are of both spins, and are converged to about 5%, except beside narrow peaks and in dips. Those at the Fermi level are averaged over about 0.1 eV, so beside a steep edge they take in its tail.", "The rest of the states lies in shells that aren't named, such as most elements' outer s, or in no orbital, as between the atoms. Most metals' empty p shells aren't projected on, so their neighbours' counts and shares take in part of that weight.", "The d shell of La is wide enough to take in part of the neighbours' states, so its weight in the filled states and at the Fermi level can be too high.", "The f shell of La is empty in the free atom, so its count is mixed in from other states, and its weight in the filled states and at the Fermi level depends much on the projection.", "These states are calculated without spin–orbit coupling, which would split Sn 5p."], "values": {"filled_shells": {"La 5d": {"electrons_per_atom": 2.1, "centre_eV": -1.48, "lower_mark_eV": -3.8, "upper_mark_eV": -0.2}, "La 4f": {"electrons_per_atom": 0.1, "centre_eV": -1.51, "lower_mark_eV": -3.8, "upper_mark_eV": -0.1}, "Pd 4d": {"electrons_per_atom": 9.2, "centre_eV": -3.58, "lower_mark_eV": -4.1, "upper_mark_eV": -2.9}, "Sn 5s": {"electrons_per_atom": 1.4, "centre_eV": -7.23, "lower_mark_eV": -7.4, "upper_mark_eV": -6.1}, "Sn 5p": {"electrons_per_atom": 2.9, "centre_eV": -1.92, "lower_mark_eV": -2.8, "upper_mark_eV": -0.9}}, "states_at_the_fermi_level_per_eV_per_atom": 0.93, "mean_states_per_eV_per_atom_in_ranges_from_the_fermi_level": {"−1.5 to 0 eV": 0.78, "−0.3 to 0 eV": 1.02, "0 to 0.3 eV": 1.16, "0 to 1.5 eV": 1.63}, "shares_at_the_fermi_level_percent": {"La 5d": 74, "La 4f": 7, "Sn 5p": 4, "Pd 4d": 3, "the rest": 12}, "states_at_the_fermi_level_per_eV_per_atom_of_its_element": {"La 5d": 1.03, "La 4f": 0.1, "Pd 4d": 0.13, "Sn 5s": 0.027, "Sn 5p": 0.31}}, "structure": {"cell": {"a": 9.597, "b": 10.763, "c": 10.977}, "sites": [["La", "8l", 0, 0.2998, 0.2247], ["La", "8m", 0.1985, 0, 0.1749], ["La", "8n", 0.2906, 0.3183, 0], ["Pd", "4g", 0, 0.1406, 0], ["Pd", "4i", 0, 0, 0.3707], ["Sn", "2b", 0, 0.5, 0.5], ["Sn", "2d", 0.5, 0, 0.5]], "relaxed_in": "r²SCAN", "starting_structure": "a calculated one from the Alexandria database"}, "ground_state": {"method": "r²SCAN", "program": "our DFT code", "energy_above_hull_meV_per_atom": 63, "magnetic_order": "none"}, "notes_on_the_results": {"notes": ["Within 1.5 eV of the Fermi level the density of states, per eV and atom and averaged over about 0.1 eV, is highest (2.68) at the upper end of that range. Within 1.5 eV of the Fermi level it is lowest (0.61) at −0.65 eV."]}, "run_times": {"this_property": ["Our DFT code, r²SCAN single point with density of states (18 atoms, 5×5×5 k-mesh, 9×9×9 k-mesh for the density of states): 2.8 min on 16 vCPUs (Intel Xeon)."]}}